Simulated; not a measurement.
{"formula": "LiSr2RuO6", "space_group": "P2_1/c", "property": "relaxed structure and formation energy", "method": {"name": "r²SCAN", "program": "dft", "known_error": "On oxides and halides in our tests, it missed measured formation enthalpies by 0.07 eV per atom and volumes by 1% on average. Its competing phases and elements may have used any of our builds. Put on one zero, their energies agreed within 0.13 meV per atom in nine of ten, but about one magnetic run in fifty ended in another state."}, "notes": ["A learned potential took the relaxation's first steps, and DFT finished it. No distortion of lower symmetry was looked for, except any that an order of spins or orbitals brings, so the crystal may be unstable against one.", "The hull is built from a list of measured and predicted phases of these elements, in the same method. Most of those were relaxed by a learned potential and then loosely by DFT, which in a few left the potential's cell as it was.", "In our tests the cohesive energies of 22 transition metals missed by 0.4 eV per atom on average, and a compound carries its elements' errors in proportion.", "The states at the Fermi level are averaged over about 0.1 eV.", "A label such as O1 counts that element's sites, in the structure's order.", "The formation energy is relative to bcc Li, fcc Sr (ferromagnetic in r²SCAN, unlike the real metal; the moments lower that metal by about 8 meV per Sr atom), hcp Ru and O₂ molecules.", "Our list of phases has no other structure of this formula, so none was compared.", "Without a U, r²SCAN can turn an insulating oxide or halide with moments into a metal.", "The calculation leaves out spin–orbit coupling, which is strong on Ru, and can change or remove the moments, and with them the order and any gap.", "r²SCAN can give a metal moments that are too large, or that the real one lacks, and can choose the wrong order."], "structure": {"cell": {"a": 5.56, "b": 5.507, "c": 9.551, "beta": 125.53}, "sites": [["Li", "2a", 0, 0, 0], ["Sr", "4e", 0.2501, 0.0065, 0.7493], ["Ru", "2d", 0.5, 0, 0.5], ["O", "4e", 0.2199, 0.0011, 0.2608], ["O", "4e", 0.2741, 0.7307, 0.0212], ["O", "4e", 0.2923, 0.2503, 0.0208]], "relaxed_in": "r²SCAN", "before_relaxation": {"source": "a calculated one from the Alexandria database", "space_group": "P2_1/c", "cell": {"a": 5.628, "b": 5.602, "c": 9.708, "beta": 125.33}, "sites": [["Li", "2a", 0, 0, 0], ["Sr", "4e", 0.2518, 0.0229, 0.7491], ["Ru", "2d", 0.5, 0, 0.5], ["O", "4e", 0.2114, 0.0053, 0.2614], ["O", "4e", 0.2632, 0.7133, 0.0261], ["O", "4e", 0.3149, 0.2345, 0.0259]]}}, "values": {"formation_energy_eV_per_atom": -2.074, "energy_above_hull_meV_per_atom": 11, "cohesive_energy_eV_per_atom": 4.92, "band_gap_eV": 0.0, "states_at_fermi_level_per_eV_per_atom": 0.38, "unenhanced_sommerfeld_coefficient_mJ_per_K2_per_mol_of_atoms": 0.88, "density_g_per_cm3": 5.29, "volume_Å3_per_atom": 11.9, "magnetic_order": "ferromagnetic", "kind_of_order_is_decided_in_this_method": true, "net_moment_μB_per_formula_unit": 1.0, "dimensions_of_bonding": 3, "is_polar": false, "nearest_neighbours_Å": {"Ru–O": 1.87, "Li–O": 2.04, "Sr–O": 2.56}, "neighbours": {"Li": "6 O (2 at 2.04 and 4 at 2.05 Å) [LiO₆ octahedron]", "Sr": "12 O at 2.56 to 3.00 Å [SrO₁₂ cuboctahedron]", "Ru": "6 O (2 at 1.87 and 4 at 1.88 Å) [RuO₆ octahedron]", "O1": "1 Ru at 1.87 Å, 1 Li at 2.04 Å and 4 Sr at 2.56 to 3.00 Å", "O2": "1 Ru at 1.88 Å, 1 Li at 2.05 Å and 4 Sr at 2.61 to 2.94 Å", "O3": "1 Ru at 1.88 Å, 1 Li at 2.05 Å and 4 Sr at 2.61 to 2.95 Å"}, "shortest_distances_of_other_pairs_Å": {"Li–Sr": 3.34, "Sr–Ru": 3.34, "Sr–Sr": 3.88, "Li–Ru": 3.89}, "lowest_mixture_of_other_formulas": [{"formula": "LiSr3RuO6", "space_group": "R-3c", "share_of_atoms": 0.458, "formation_energy_eV_per_atom": -2.465, "structure_is_from": "the Materials Project"}, {"formula": "LiSr3Ru2O9", "space_group": "P2_1/c", "share_of_atoms": 0.375, "formation_energy_eV_per_atom": -2.149, "structure_is_by_analogy": true}, {"formula": "O2", "space_group": "C2/m", "share_of_atoms": 0.083, "formation_energy_eV_per_atom": -0.028, "structure_is_from": "the Materials Project"}, {"formula": "Li4RuO5", "space_group": "C2/c", "share_of_atoms": 0.083, "formation_energy_eV_per_atom": -1.766, "structure_is_from": "OQMD"}], "energy_above_that_mixture_meV_per_atom": 11}, "notes_on_the_results": {"notes": ["Through its 6 O, Li shares faces with 8 Sr, and corners with 6 Ru. Through its 12 O, Sr shares faces with 4 Li, 6 Sr and 4 Ru, and corners with 12 Sr. Through its 6 O, Ru shares faces with 8 Sr, and corners with 6 Li."]}, "run_times": {"relaxation_and_ground_state": ["The learned potential PET-MAD, first guess at the structure, which DFT may not use (20 atoms): 11 s on 4 vCPUs (AMD EPYC).", "r²SCAN single point (20 atoms, 36 k-points, spin-polarised): 22 s on 4 vCPUs (Intel Xeon).", "r²SCAN single point, 13 runs (light settings): from 9 s (20 atoms, 120 k-points) to 39 s (80 atoms, 30 k-points, spin-polarised) on 16 vCPUs, summing to 4.5 min.", "r²SCAN relaxation, 8 runs (spin-polarised): from 24 s (20 atoms, 150 k-points, 6 steps) to 5.3 min (40 atoms, 240 k-points, 3 steps) on 16 vCPUs, summing to 16 min.", "r²SCAN single point (20 atoms, 120 k-points, spin-polarised, light settings): 31 s on 16 vCPUs (AMD EPYC).", "r²SCAN single point with band energies, 2 runs (20 atoms, 480 k-points, spin-polarised): 45 s (bands at 30 k-points) and 75 s (bands at 272 k-points) on 16 vCPUs (Intel Xeon).", "Together these used 6.2 vCPU-hours."]}}